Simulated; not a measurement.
{"material": "amorphous SiO₂/largely crystalline HfO₂ with an oxide layer of 50% Lu and 50% Sc", "family": "dipole layers between amorphous silica and largely crystalline hafnia", "design": {"dopant": "Sc", "codopant": "Lu", "share": 50}, "added_cations_1e14_per_cm2": {"Lu": 3.63, "Sc": 3.63}, "method": "Learned potentials made this structure. NEP89 quenched the two films, and PET-MAD relaxed them, and then, with every mass set to 25 u, melted the middle of the stack at 5000 K, held it at 3200 K for 4.5 ps, cooled it to 1400 K in 9 ps and then to 100 K, and relaxed it. r²SCAN at 500 eV (PAW, Γ point, dipole correction) then relaxed it for up to 12 steps, towards 0.12 eV/Å. Atoms tagged 0 stayed where the potentials put them, and those tagged 2 moved as one body. The undoped stacks' and crystalline oxides' values were calculated beforehand in the DFT code, with the same PAW files. A threshold shift is the vacuum step of a blank, which is the same stack with a layer of HfO₂, less this stack's.", "check_against_measurements": "This method missed its check: for six elements, differences between mean shifts were 0.32 V off, where 0.25 was allowed and predicting no change gives 0.44. That supports a large change's direction, and not its size. The other quantities are unchecked. No measured shift was compared for Lu. Measured with Sc alone, in other stacks: −0.05 V for a whole film of its oxide, with fixed charge taken out (Adachi et al., ECS Transactions 11(4), 157, 2007).", "limits": "There is no silicon channel, gate metal or fixed charge, and the layer was put at the interface by hand. The potentials have no explicit long-range electrostatics. PET-MAD's energies favour large dipoles more than r²SCAN's do, so it probably exaggerates differences between layers. The slab's free faces can set its gap. The melt's height is fixed by an assumed volume for each oxide, which the added thickness mostly repeats.", "note": "This is one small glass. Its step scatters from glass to glass by 0.6 to 1.2 V, depending on the layer, so only the mean of many is a prediction. A state's shares are as the DFT code divides it among the atoms, and another division would give other shares.", "zero_of_the_shifts": "The blank only adds HfO₂ to HfO₂, which should shift nothing, yet its vacuum step lies 0.26 ± 0.05 V from that of the stack with no layer, for an unknown cause. So the zero of these shifts is unsure by about that much, and those from the blank were mostly more negative than the measured ones. This layer's mean shift is negative from the blank and positive from the stack with no layer, so the calculation doesn't show which way it moves a threshold.", "threshold_shift_of_all_cells_V": {"mean": -0.151, "standard_error": 0.079, "cells": 128, "mean_from_the_stack_with_no_layer": 0.113}, "r2SCAN": {"vacuum_step_hafnia_less_silica_eV": -0.466, "slab_gap_eV": 3.914, "highest_filled_state_shares": {"O": 0.95, "Si": 0.0, "Hf": 0.05, "Sc": 0.0, "Lu": 0.0}, "lowest_empty_state_shares": {"O": 0.57, "Si": 0.3, "Hf": 0.01, "Sc": 0.07, "Lu": 0.05}, "threshold_shift_V": -1.178, "largest_force_left_eV_per_angstrom": 0.085, "dopants": {"Lu": {"effective_coordination_number": 4.77, "oxygen_bond_angstrom": 2.187, "share_of_its_oxygens_on_Si": 0.42, "share_of_its_oxygens_on_Hf": 0.53}, "Sc": {"effective_coordination_number": 4.8, "oxygen_bond_angstrom": 2.058, "share_of_its_oxygens_on_Si": 0.56, "share_of_its_oxygens_on_Hf": 0.39}}, "Si_O_Si_bridges": 42, "oxygens_on_one_Si": 12, "O_O_bonds": 0}, "structure_from_the_learned_potentials": {"cell_angstrom": [10.5, 10.5, 29.0], "elements": "O Si Si O O Si Si O O Si O O Si O O O O O Si O O O O O O O O O Si O O Si O O O Si Si O O O Si O O O Si O O Si O O Si Si Si O Si O O O O Si O O Si Si Si O Si Si O O O O O O Hf O Hf Hf O O O O Hf Hf O Hf O O O O O O Hf Hf O O Hf Hf O O Hf O O Hf Hf O O O O Hf Hf O O Hf O O Hf O O O O O Hf O O Hf O Hf O Hf O O O O Hf O O O Hf O O O O Hf O Sc O Sc Lu Lu O O Sc O O O O Lu O O Lu Sc O O", "tags": "01110100000101101000111101010101000000001111011110100011100101011101100111221122212122111222121122112212222111121121112212121211122222121122112111111111111111111111", "positions_angstrom": [[0.079, 10.281, 7.801], [9.792, 3.039, 13.342], [7.116, 4.014, 11.933], [0.907, 3.365, 9.925], [1.404, 2.57, 7.597], [5.983, 3.602, 9.121], [5.028, 10.358, 7.165], [2.867, 2.865, 5.487], [10.083, 4.404, 7.82], [9.795, 4.608, 6.209], [2.537, 8.238, 8.569], [7.047, 4.146, 10.299], [1.362, 2.436, 5.975], [0.332, 9.785, 13.051], [6.95, 0.022, 10.731], [9.0, 10.304, 5.642], [8.778, 8.715, 11.818], [5.268, 10.115, 8.744], [1.043, 3.939, 8.397], [8.203, 4.44, 5.858], [0.588, 8.802, 10.432], [5.919, 3.019, 12.334], [2.874, 0.014, 13.342], [0.5, 7.188, 12.476], [4.459, 1.349, 6.861], [2.212, 5.078, 12.292], [0.972, 0.906, 5.585], [6.608, 7.874, 10.508], [0.024, 10.211, 6.163], [3.434, 2.371, 12.633], [4.045, 9.175, 6.632], [5.565, 0.552, 10.06], [6.815, 3.069, 7.641], [0.403, 8.743, 5.642], [2.076, 5.134, 8.002], [9.358, 0.05, 8.853], [3.682, 5.298, 8.224], [0.218, 3.483, 5.448], [10.279, 6.094, 5.759], [7.656, 1.917, 5.522], [7.283, 5.629, 14.523], [6.24, 6.609, 15.255], [7.097, 4.146, 15.185], [5.112, 8.376, 13.112], [0.621, 7.326, 6.382], [4.798, 4.944, 9.498], [8.496, 3.4, 12.437], [7.681, 9.033, 10.636], [8.65, 9.198, 9.329], [2.228, 7.192, 6.171], [1.806, 6.457, 11.664], [4.264, 2.882, 6.333], [7.805, 0.562, 6.387], [8.265, 0.832, 7.932], [0.623, 1.943, 10.718], [5.493, 2.135, 9.638], [5.257, 1.769, 14.614], [6.435, 10.212, 6.383], [4.238, 3.925, 7.59], [4.801, 2.802, 13.458], [4.31, 6.599, 7.47], [1.357, 6.405, 10.105], [3.308, 7.849, 7.18], [3.15, 0.882, 11.977], [1.122, 7.789, 9.257], [9.956, 1.056, 10.007], [7.058, 3.302, 6.07], [10.398, 8.719, 11.966], [3.897, 4.189, 17.225], [5.545, 3.432, 5.453], [0.199, 7.421, 7.967], [0.304, 2.236, 12.301], [9.004, 1.514, 17.682], [4.309, 7.329, 19.921], [4.174, 3.754, 22.026], [0.292, 3.757, 23.5], [5.314, 9.128, 19.508], [2.276, 8.227, 16.873], [5.59, 5.509, 21.543], [3.06, 5.504, 21.738], [2.734, 0.253, 23.548], [0.015, 3.823, 17.5], [6.838, 2.003, 23.126], [0.014, 5.46, 18.917], [8.312, 5.504, 21.738], [6.839, 9.003, 23.126], [4.233, 9.316, 17.796], [0.748, 7.187, 18.013], [8.598, 5.294, 17.988], [7.984, 7.253, 23.55], [5.543, 3.757, 23.498], [5.587, 2.007, 21.541], [1.959, 3.691, 16.932], [1.589, 9.002, 23.128], [4.044, 8.468, 15.493], [5.864, 5.853, 18.214], [1.589, 5.503, 23.128], [4.176, 7.254, 22.027], [7.059, 3.711, 19.854], [9.346, 9.161, 17.643], [1.589, 2.003, 23.126], [0.293, 0.257, 23.499], [3.655, 6.827, 17.329], [9.426, 3.754, 22.026], [9.425, 7.256, 22.026], [0.292, 7.259, 23.502], [0.338, 2.008, 21.542], [9.727, 0.186, 19.886], [1.698, 9.427, 18.673], [7.362, 5.561, 19.469], [3.908, 5.482, 18.915], [3.061, 9.003, 21.738], [1.457, 7.865, 15.08], [7.768, 10.278, 17.673], [7.984, 0.253, 23.549], [9.733, 3.787, 19.954], [5.507, 7.62, 16.768], [6.661, 2.727, 17.472], [2.734, 7.251, 23.551], [3.06, 2.006, 21.737], [4.338, 3.679, 19.858], [8.311, 9.005, 21.738], [2.918, 0.497, 18.289], [2.735, 3.753, 23.552], [4.388, 1.551, 17.356], [9.424, 0.255, 22.025], [4.155, 0.38, 19.909], [5.778, 2.302, 19.315], [6.634, 0.352, 19.238], [4.174, 0.255, 22.025], [5.542, 0.258, 23.499], [0.34, 5.509, 21.544], [8.311, 2.005, 21.736], [5.542, 7.257, 23.502], [10.398, 8.766, 19.225], [0.339, 9.007, 21.542], [1.955, 4.916, 18.781], [6.743, 8.316, 18.402], [6.839, 5.503, 23.128], [5.589, 9.007, 21.543], [9.35, 7.041, 19.894], [1.984, 1.062, 10.87], [7.985, 3.753, 23.55], [10.264, 2.019, 19.202], [1.609, 1.99, 18.434], [0.248, 6.28, 14.553], [8.787, 6.16, 14.694], [3.287, 8.484, 13.621], [5.328, 6.948, 11.775], [0.992, 0.591, 14.641], [9.643, 2.101, 14.654], [4.306, 4.094, 14.283], [5.294, 3.312, 16.152], [6.841, 5.446, 12.802], [2.288, 10.342, 16.287], [1.698, 5.112, 15.528], [0.091, 4.382, 13.709], [4.621, 0.061, 15.746], [3.108, 7.416, 11.823], [1.98, 2.432, 15.299], [8.561, 3.405, 16.654], [2.2, 3.954, 13.906], [6.496, 9.71, 16.247], [4.428, 0.323, 11.191]]}, "structure_after_r2SCAN": {"cell_angstrom": [10.5, 10.5, 29.0], "elements": "O Si Si O O Si Si O O Si O O Si O O O O O Si O O O O O O O O O Si O O Si O O O Si Si O O O Si O O O Si O O Si O O Si Si Si O Si O O O O Si O O Si Si Si O Si Si O O O O O O Hf O Hf Hf O O O O Hf Hf O Hf O O O O O O Hf Hf O O Hf Hf O O Hf O O Hf Hf O O O O Hf Hf O O Hf O O Hf O O O O O Hf O O Hf O Hf O Hf O O O O Hf O O O Hf O O O O Hf O Sc O Sc Lu Lu O O Sc O O O O Lu O O Lu Sc O O", "tags": "01110100000101101000111101010101000000001111011110100011100101011101100111221122212122111222121122112212222111121121112212121211122222121122112111111111111111111111", "positions_angstrom": [[0.079, 10.281, 7.801], [9.739, 3.018, 13.192], [7.154, 4.05, 11.735], [0.884, 3.348, 9.908], [1.404, 2.57, 7.597], [5.964, 3.6, 9.059], [5.028, 10.358, 7.165], [2.867, 2.865, 5.487], [10.083, 4.404, 7.82], [9.795, 4.608, 6.209], [2.537, 8.238, 8.569], [7.091, 4.198, 10.113], [1.362, 2.436, 5.975], [0.33, 9.697, 12.928], [6.965, 0.02, 10.701], [9.0, 10.304, 5.642], [8.725, 8.644, 11.753], [5.268, 10.115, 8.744], [1.043, 3.939, 8.397], [8.203, 4.44, 5.858], [0.563, 8.787, 10.386], [5.912, 3.103, 12.099], [2.845, 0.057, 13.218], [0.408, 7.082, 12.361], [4.459, 1.349, 6.861], [2.058, 4.896, 12.037], [0.972, 0.906, 5.585], [6.571, 7.869, 10.385], [0.024, 10.211, 6.163], [3.411, 2.413, 12.377], [4.045, 9.175, 6.632], [5.586, 0.563, 10.034], [6.815, 3.069, 7.641], [0.403, 8.743, 5.642], [2.076, 5.134, 8.002], [9.358, 0.05, 8.853], [3.682, 5.298, 8.224], [0.218, 3.483, 5.448], [10.279, 6.094, 5.759], [7.656, 1.917, 5.522], [7.254, 5.647, 14.286], [6.13, 6.606, 14.904], [7.059, 4.15, 14.893], [4.959, 8.451, 12.838], [0.621, 7.326, 6.382], [4.76, 4.95, 9.501], [8.512, 3.354, 12.192], [7.65, 9.01, 10.57], [8.642, 9.189, 9.283], [2.228, 7.192, 6.171], [1.69, 6.329, 11.549], [4.264, 2.882, 6.333], [7.805, 0.562, 6.387], [8.265, 0.832, 7.932], [0.624, 1.914, 10.665], [5.486, 2.138, 9.595], [5.219, 1.796, 14.3], [6.435, 10.212, 6.383], [4.238, 3.925, 7.59], [4.77, 2.865, 13.184], [4.31, 6.599, 7.47], [1.243, 6.358, 10.003], [3.308, 7.849, 7.18], [3.133, 0.889, 11.845], [1.115, 7.781, 9.234], [9.914, 1.056, 10.008], [7.058, 3.302, 6.07], [10.343, 8.624, 11.884], [3.871, 4.15, 16.939], [5.545, 3.432, 5.453], [0.199, 7.421, 7.967], [0.341, 2.182, 12.265], [8.961, 1.443, 17.336], [4.226, 7.297, 19.553], [4.056, 3.688, 21.645], [0.174, 3.691, 23.119], [5.254, 9.102, 19.143], [2.22, 8.161, 16.604], [5.472, 5.443, 21.162], [2.942, 5.438, 21.357], [2.616, 0.187, 23.168], [-0.033, 3.765, 17.181], [6.72, 1.937, 22.745], [-0.06, 5.398, 18.586], [8.193, 5.438, 21.357], [6.721, 8.936, 22.745], [4.138, 9.25, 17.464], [0.647, 7.118, 17.638], [8.524, 5.223, 17.622], [7.865, 7.186, 23.169], [5.425, 3.691, 23.117], [5.469, 1.941, 21.16], [1.935, 3.624, 16.716], [1.471, 8.936, 22.747], [3.951, 8.423, 15.195], [5.806, 5.819, 17.875], [1.47, 5.437, 22.748], [4.057, 7.188, 21.646], [6.943, 3.641, 19.493], [9.276, 9.134, 17.241], [1.47, 1.937, 22.745], [0.175, 0.191, 23.118], [3.578, 6.748, 17.012], [9.308, 3.688, 21.645], [9.307, 7.19, 21.645], [0.174, 7.192, 23.121], [0.22, 1.942, 21.162], [9.607, 0.112, 19.515], [1.608, 9.358, 18.363], [7.309, 5.479, 19.11], [3.862, 5.442, 18.619], [2.943, 8.937, 21.357], [1.414, 7.812, 14.811], [7.681, 10.244, 17.305], [7.866, 0.187, 23.168], [9.606, 3.726, 19.584], [5.402, 7.57, 16.449], [6.605, 2.623, 17.125], [2.615, 7.185, 23.17], [2.942, 1.94, 21.356], [4.23, 3.6, 19.504], [8.192, 8.938, 21.357], [2.833, 0.433, 17.942], [2.616, 3.687, 23.171], [4.27, 1.516, 16.994], [9.306, 0.189, 21.644], [4.077, 0.332, 19.542], [5.668, 2.227, 18.954], [6.557, 0.305, 18.886], [4.056, 0.189, 21.644], [5.424, 0.192, 23.118], [0.222, 5.442, 21.163], [8.193, 1.939, 21.355], [5.424, 7.191, 23.121], [10.29, 8.712, 18.841], [0.221, 8.941, 21.161], [1.893, 4.89, 18.478], [6.673, 8.304, 18.018], [6.721, 5.437, 22.747], [5.471, 8.941, 21.162], [9.248, 6.98, 19.513], [1.963, 1.002, 10.734], [7.866, 3.687, 23.17], [10.175, 1.956, 18.874], [1.534, 1.925, 18.144], [0.185, 6.241, 14.471], [8.722, 6.221, 14.518], [3.12, 8.468, 13.389], [5.261, 6.926, 11.63], [0.894, 0.585, 14.456], [9.499, 2.081, 14.485], [4.262, 4.144, 14.014], [5.251, 3.296, 15.861], [6.901, 5.479, 12.575], [2.193, 10.287, 16.004], [1.694, 5.069, 15.322], [-0.006, 4.359, 13.605], [4.528, 0.048, 15.345], [3.005, 7.257, 11.708], [1.923, 2.392, 15.055], [8.524, 3.314, 16.312], [2.145, 3.919, 13.721], [6.405, 9.747, 15.88], [4.432, 0.313, 11.127]]}, "run_times": ["melt and quench of 2 cells with the learned potential PET-MAD, 64 runs (164 atoms): 2,068 to 5,318 s each on 4 vCPUs (AMD EPYC, Intel Xeon).", "r²SCAN relaxation, 128 runs (164 atoms): 130 to 958 s each on 16 vCPUs (AMD EPYC, Intel Xeon).", "HSE06 single point, 4 runs (164 atoms): 495 to 709 s each on 16 vCPUs (AMD EPYC)."]}